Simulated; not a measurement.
{"formula": "Zr5In", "space_group": "P-62m", "property": "electric field gradients and quadrupole couplings", "method": {"name": "r²SCAN", "program": "dft", "known_error": "In our tests on 74 crystals, 83 quadrupole couplings of various elements lay typically 10% from the measured ones, and within 25% four times in five, though small ones can be far off."}, "notes": ["The gradients are for atoms at rest. Vzz is the tensor's principal value of largest size. A coupling is the size of eQVzz/h, for the isotope's tabulated quadrupole moment Q (Stone, IAEA, INDC(NDS)-0833, 2021). A site's number counts its element's sites in the structure's order.", "Spin–orbit coupling is left out, which can move the gradients at and beside In. In our tests it moved some heavy elements' by next to nothing, and Bi's in Bi₂Se₃ by over half."], "caution": "Some of these results are doubtful; see the notes after them.", "values": {"sites": {"Zr1": {"Vzz_1e21_V_per_m2": 3.24, "asymmetry": 0.0, "isotope": "91Zr", "quadrupole_coupling_size_MHz": 13.8, "highest_NQR_line_MHz": 4.13}, "Zr2": {"Vzz_1e21_V_per_m2": -2.3, "asymmetry": 0.1, "isotope": "91Zr", "quadrupole_coupling_size_MHz": 9.8, "highest_NQR_line_MHz": 2.93}, "In": {"Vzz_1e21_V_per_m2": -0.38, "asymmetry": 0.0, "Vzz_axis": "along c", "isotope": "115In", "quadrupole_coupling_size_MHz": 7.1, "highest_NQR_line_MHz": 1.18}}}, "structure": {"cell": {"a": 5.546, "c": 5.186}, "sites": [["Zr", "2c", "1/3", "2/3", 0], ["Zr", "3g", 0.3229, 0, 0.5], ["In", "1a", 0, 0, 0]], "relaxed_in": "r²SCAN", "starting_structure": "a calculated one from the Open Quantum Materials Database"}, "ground_state": {"method": "r²SCAN", "program": "dft", "energy_above_hull_meV_per_atom": 64, "magnetic_order": "none"}, "notes_on_the_results": {"notes": ["By Löwdin's projections, In's p orbital along the axis of Vzz holds 0.89 electrons, and the two across it 0.88 each on average. These counts move charge from anions to cations, so they compare only between sites with like neighbours, and to about 0.03 electron. In our tests an imbalance of under 0.2 electron followed the gradient poorly.", "At Zr1 and Zr2, a coarser mesh of k-points may change the gradient by up to a quarter, or by 0.04 × 10²¹ V/m² where it is small.", "The remaining notes are on the crystal's structure and ground state.", "Another structure of this formula, one from Alexandria in space group Cmmm, lies 34 meV per atom below the crystal."]}, "run_times": {"this_property": ["r²SCAN single point with electric field gradients (6 atoms, 3,600 k-points): 14 s on 16 vCPUs (Intel Xeon).", "r²SCAN single point with electric field gradients (6 atoms, 12×12×12 k-mesh): 22 s on 4 vCPUs (Intel Xeon).", "r²SCAN single point (6 atoms, 810 k-points): 54 s on 4 vCPUs (Intel Xeon).", "Together these used 8.8 vCPU-minutes."]}}